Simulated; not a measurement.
{"formula": "Sr2InIrO6", "space_group": "C2/m", "property": "phonon spectrum", "method": {"name": "harmonic phonons by finite displacements in r²SCAN", "program": "Our DFT code for the forces and phonopy 4.13 for the dynamical matrices, with our own scripts for the force constants, their interpolation and the sums", "known_error": "In our tests of r²SCAN, 11 of 136 crystals with a measured structure had an imaginary mode, and in 7 crystals whose lowest mode was at 20i to 73i cm⁻¹, VASP's lay within 9 cm⁻¹ of it. Those tests had phonopy's usual interpolation, and not this one, which hasn't been tested against measurement. It's least sure for the softest sound waves, which it can make too stiff or too soft, above all in layers, chains or molecules."}, "notes": ["The force constants are from frozen waves at 8 distinct wavevectors, on a superlattice that is at least 11 Å across.", "In its magnetic state the force constants repeat in a cell 2 times the primitive one, in which modes are counted.", "The modes are counted in a larger cell than the crystal's primitive one, and each wave holds several of the crystal's own. So Γ, the zone's boundary and a wave that doubles the cell are here the larger cell's, and no frequency counts as the crystal's value at one of those.", "A negative frequency is an imaginary one.", "Wavevectors q are in the reciprocal axes of the conventional cell.", "The values leave out spin–orbit coupling.", "The remaining notes are on the crystal's structure and ground state.", "The magnetic orders were compared without spin–orbit coupling, which is strong on Ir, and can change which is lowest.", "r²SCAN can choose the wrong magnetic order, or give one to a crystal that really has none."], "caution": "Some of these results are doubtful; see the notes after them.", "structure": {"cell": {"a": 9.835, "b": 5.653, "c": 5.772, "beta": 125.06}, "sites": [["Sr", "4i", 0.2481, 0, 0.7414], ["In", "2a", 0, 0, 0], ["Ir", "2d", 0, 0.5, 0.5], ["O", "4i", 0.2595, 0, 0.1804], ["O", "8j", 0.044, 0.2583, 0.3083]], "relaxed_in": "r²SCAN", "starting_structure": "a calculated one, made by putting other elements into a structure from the Materials Project or the Crystallography Open Database and relaxing it with the learned potential PET-OMat"}, "values": {"has_imaginary_modes": true, "most_imaginary_frequency_cm-1": -63, "most_imaginary_at": "q = (1, 0, −1/2), in the larger cell", "highest_frequency_cm-1": 762, "dispersion_in_the_larger_cell_cm-1": {"(ζ, 0, 0)": {"ζ = 0": [0, 0, 0, 60, 71, 73, 87, 88, 95, 108, 117, 123, 130, 132, 138, 138, 146, 151, 154, 155, 160, 175, 190, 193, 195, 203, 206, 218, 236, 237, 245, 268, 280, 293, 300, 308, 310, 315, 325, 328, 334, 344, 355, 362, 376, 385, 400, 420, 517, 520, 542, 574, 585, 586, 589, 631, 636, 681, 738, 762], "ζ = 1/2*": [-31, 54, 60, 71, 80, 81, 96, 102, 107, 107, 118, 118, 122, 134, 135, 137, 143, 145, 153, 155, 163, 171, 184, 190, 198, 201, 217, 227, 242, 243, 260, 263, 283, 291, 294, 297, 315, 316, 326, 327, 344, 352, 356, 372, 384, 395, 407, 416, 531, 533, 543, 548, 583, 586, 607, 622, 637, 676, 735, 752], "ζ = 1": [-63, 51, 72, 82, 82, 91, 107, 109, 110, 113, 114, 114, 116, 123, 128, 134, 141, 157, 164, 168, 177, 178, 191, 193, 196, 198, 208, 226, 233, 259, 261, 265, 278, 288, 293, 297, 313, 316, 319, 330, 340, 354, 356, 387, 393, 395, 410, 427, 518, 535, 541, 570, 582, 584, 602, 627, 638, 677, 728, 742]}, "(0, ζ, 0)": {"ζ = 0": [0, 0, 0, 60, 71, 73, 87, 88, 95, 108, 117, 123, 130, 132, 138, 138, 146, 151, 154, 155, 160, 175, 190, 193, 195, 203, 206, 218, 236, 237, 245, 268, 280, 293, 300, 308, 310, 315, 325, 328, 334, 344, 355, 362, 376, 385, 400, 420, 517, 520, 542, 574, 585, 586, 589, 631, 636, 681, 738, 762], "ζ = 1/2*": [69, 71, 87, 87, 95, 96, 97, 100, 103, 110, 110, 115, 115, 117, 133, 136, 148, 150, 162, 167, 188, 198, 198, 204, 205, 207, 216, 223, 242, 252, 266, 268, 282, 295, 296, 307, 313, 318, 326, 330, 338, 359, 360, 371, 383, 393, 397, 419, 520, 537, 553, 581, 588, 609, 622, 624, 635, 665, 723, 732], "ζ = 1": [-63, 51, 72, 82, 82, 91, 107, 109, 110, 113, 114, 114, 116, 123, 128, 134, 141, 157, 164, 168, 177, 178, 191, 193, 196, 198, 208, 226, 233, 259, 261, 265, 278, 288, 293, 297, 313, 316, 319, 330, 340, 354, 356, 387, 393, 395, 410, 427, 518, 535, 541, 570, 582, 584, 602, 627, 638, 677, 728, 742]}, "(0, 0, ζ)": {"ζ = 0": [0, 0, 0, 60, 71, 73, 87, 88, 95, 108, 117, 123, 130, 132, 138, 138, 146, 151, 154, 155, 160, 175, 190, 193, 195, 203, 206, 218, 236, 237, 245, 268, 280, 293, 300, 308, 310, 315, 325, 328, 334, 344, 355, 362, 376, 385, 400, 420, 517, 520, 542, 574, 585, 586, 589, 631, 636, 681, 738, 762], "ζ = 1/8*": [21, 28, 50, 57, 67, 79, 87, 92, 101, 109, 120, 126, 127, 130, 134, 138, 143, 145, 151, 151, 155, 159, 193, 194, 197, 205, 210, 217, 237, 238, 253, 267, 284, 293, 300, 304, 309, 319, 321, 328, 337, 344, 357, 362, 380, 389, 397, 415, 524, 525, 540, 566, 576, 585, 604, 627, 641, 671, 744, 759], "ζ = 1/4": [41, 41, 53, 53, 84, 85, 93, 93, 115, 115, 117, 117, 127, 127, 129, 130, 139, 139, 148, 148, 151, 151, 193, 194, 201, 201, 217, 217, 239, 239, 262, 262, 290, 291, 300, 301, 313, 313, 325, 325, 341, 342, 360, 362, 388, 390, 401, 402, 531, 533, 545, 545, 580, 583, 616, 618, 652, 656, 752, 754]}}, "density_of_states": {"bin_width_cm-1": 40, "percent_of_modes": [1, 5, 14, 12, 8, 7, 6, 10, 7, 6, 3, 0, 0, 5, 4, 4, 3, 0, 3, 0], "percent_imaginary": 0.2}, "mean_frequency_cm-1": null, "zero_point_energy_meV_per_atom": null, "vibrational_entropy_J_per_K_mol_atoms": null, "isochoric_heat_capacity_J_per_K_mol_atoms": null}, "ground_state": {"method": "r²SCAN", "program": "our DFT code", "energy_above_hull_meV_per_atom": 11, "magnetic_order": "antiferromagnetic"}, "notes_on_the_results": {"notes": ["For the interpolation, each force constant is shared among its pair's periodic images, with weights that fall as the seventh power of their distance, and the shares are then adjusted to meet Born and Huang's conditions of rotational invariance and zero stress. That leaves the modes at the superlattice's own wavevectors as they were calculated.", "With so small a gap the electrons are smeared by 0.15 eV, as a metal's are, which can put some of them across it.", "The band gap in r²SCAN is too small for Born charges, so the LO–TO splitting is left out near Γ, and the top of each band of modes may be too low. So may the highest frequency, and any gap between the bands may be too wide or not be real.", "There are imaginary modes at 2 of the 8 wavevectors that were calculated. The lowest calculated mode is 63i cm⁻¹ at q = (1, 0, −1/2). It has 52% of its kinetic energy on O and 48% on Sr. O moves furthest. So the crystal would distort at 0 K, unless zero-point motion prevents it. Heat can make such a structure stable, which harmonic phonons can't show.", "At Γ the optical modes are at 60, 71, 73, 87, 88, 95, 108, 117, 123, 130, 132, 138, 138, 146, 151, 154, 155, 160, 175, 190, 193, 195, 203, 206, 218, 236, 237, 245, 268, 280, 293, 300, 308, 310, 315, 325, 328, 334, 344, 355, 362, 376, 385, 400, 420, 517, 520, 542, 574, 585, 586, 589, 631, 636, 681, 738 and 762 cm⁻¹.", "On the zone's boundary, where a wave doubles the cell, the lowest mode at each point is 63i cm⁻¹ at q = (1, 0, −1/2), 18i cm⁻¹ at q = (1, 0, −1/4), 41 cm⁻¹ at q = (0, 0, 1/4), 45 cm⁻¹ at q = (1/2, 1/2, 0) and 78 cm⁻¹ at q = (1/2, 1/2, −1/4).", "The sums over the modes don't count as values, since they need every mode to be real. With every imaginary mode, which is 0.2% of all, taken as a real one of the same size, the sums over the zone give a mean frequency of 295 cm⁻¹, a zero-point energy of 54.8 meV per atom, and at 298 K an entropy of 24.3 and a heat capacity of 20.5 J/(K·mol of atoms). The lowest gap in the spectrum runs from 427 to 515 cm⁻¹.", "The forces are those of its calculated antiferromagnetic order at 0 K.", "The dispersion's lines are in the reciprocal axes of the conventional cell, and run from Γ up to the wave that doubles the cell in which modes are counted, so each point also has the modes that are folded onto it. A point with * is interpolated, which is least sure for the lowest branches, and can make a real mode imaginary, or an imaginary one real. The moments make some equivalent directions unlike. Each line is only one of those, and its indices don't say which. Without the LO–TO splitting, its longitudinal modes may be too low at ζ = 0, and any interpolated point is less sure.", "The remaining notes are on the crystal's structure and ground state.", "In its magnetic order, a distortion strains the crystal by up to 0.6% and shifts atoms by up to 0.04 Å, which is averaged out in the structure that is given.", "The ground state's band edges weren't searched for again with spin–orbit coupling, so its gap with that may be too wide.", "Without a U, the gap in r²SCAN of a compound with moments on an open d shell can be several times too narrow.", "By the formula's charges, its Ir has four 5d electrons, and in an octahedron spin–orbit coupling usually leaves such an ion with no moment (J = 0). So the real crystal may well have no moments on Ir, and no order of them. In our tests K₂OsBr₆ and Ba₂YIrO₆ kept their moments even with the coupling, though both are really non-magnetic (Warzanowski et al., doi:10.1103/PhysRevB.108.125120, 2023; and Hammerath et al., arXiv:1707.06027, 2017)."]}, "run_times": {"this_property": ["Our DFT code, r²SCAN single point, 286 runs (spin-polarised): from 51 s (40 atoms, 96 k-points) to 4.9 min (80 atoms, 48 k-points) on 16 vCPUs, summing to 11 h.", "phonopy, phonon spectrum and thermal properties from given force constants (20 atoms): 3 s on 4 vCPUs (AMD EPYC).", "phonopy, phonon spectrum and thermal properties from given force constants (20 atoms): 6 s on 1 vCPU (Intel Xeon).", "phonopy, phonon density of states from given force constants (20 atoms): 2 s on 1 vCPU (Intel Xeon).", "phonopy, phonon dispersion from given force constants (20 atoms): 1 s on 1 vCPU (Intel Xeon).", "Together these used 179 vCPU-hours."]}}